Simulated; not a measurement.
{"formula": "C12H10Br6CuN2O2", "space_group": "P2_1/c", "property": "magnetic ground state among collinear orders", "method": {"name": "r²SCAN+rVV10", "program": "dft", "known_error": "On insulators without a U in our tests, it told rightly whether a magnet has a net moment or is an antiferromagnet in 124 of 135, missed measured ordered moments by 0.4 μB on average, and gave an order to 9 of 22 that really have none. Its competing phases and elements may have used any of our builds. Put on one zero, their energies agreed within 0.13 meV per atom in nine of ten, but about one magnetic run in fifty ended in another state."}, "notes": ["The moments are spins alone, and a site's is that within a sphere whose radius is about 0.4 of its atom's shortest bond.", "r²SCAN binds monovalent Cu in oxides too weakly against divalent Cu and the metal, by about 0.1 eV for each Cu atom in our test against measurement. So it makes Cu₂O unstable against CuO and Cu, though the real one is stable.", "Without a U, the gap in r²SCAN+rVV10 of a compound with moments on an open d shell can be several times too narrow."], "caution": "Some of these results are doubtful; see the notes after them.", "structure": {"cell": {"a": 4.623, "b": 12.99, "c": 16.197, "beta": 107}, "sites": [["N", "4e", 0.2213, 0.0893, 0.9414], ["H", "4e", 0.1503, 0.7148, 0.232], ["H", "4e", 0.0763, 0.1332, 0.8957], ["H", "4e", 0.3594, 0.0512, 0.912], ["H", "4e", 0.3532, 0.1379, 0.986], ["H", "4e", 0.4391, 0.5309, 0.8941], ["Cu", "2a", 0, 0, 0], ["C", "4e", 0.0029, 0.1524, 0.2662], ["C", "4e", 0.0584, 0.1257, 0.1893], ["C", "4e", 0.1477, 0.0969, 0.3398], ["C", "4e", 0.2526, 0.0447, 0.181], ["C", "4e", 0.333, 0.0139, 0.3369], ["C", "4e", 0.376, 0.5114, 0.7583], ["O", "4e", 0.3147, 0.0226, 0.1097], ["Br", "4e", 0.0918, 0.1358, 0.4472], ["Br", "4e", 0.1338, 0.7036, 0.4111], ["Br", "4e", 0.3941, 0.1305, 0.7475]], "relaxed_in": "r²SCAN+rVV10", "starting_structure": "a measured one from the Crystallography Open Database"}, "values": {"magnetic_order": "ferromagnetic", "kind_of_order_is_decided_in_this_method": false, "net_moment_μB_per_formula_unit": 1.0, "magnetisation_T": 0.025, "site_moments_μB": {"Cu": 0.63, "O": 0.06}, "list_of_orders": [{"order": "parallel spins", "energy_meV_per_magnetic_atom": 0}, {"order": "spins opposed in none of the Cu–Cu pairs at 4.62 Å and half at 10.36 Å", "energy_meV_per_magnetic_atom": 0.0}, {"order": "spins opposed in none of the Cu–Cu pairs at 4.62 Å and all at 10.36 Å", "energy_meV_per_magnetic_atom": 0.0}, {"order": "spins opposed in all of the Cu–Cu pairs at 4.62 Å and all at 10.36 Å", "energy_meV_per_magnetic_atom": 0.1}]}, "ground_state": {"method": "r²SCAN+rVV10", "program": "dft", "energy_above_hull_meV_per_atom": 296}, "notes_on_the_results": {"notes": ["By their coarse meshes of k-points, the list's energies can be several meV off.", "The lowest orders that were compared lie within 1 meV per magnetic atom of each other, so in this method the crystal would order only below about 10 K, if at all, unless other pairs of spins couple more strongly.", "The magnetic order is undecided, since the lowest states are too close to rank with confidence. One of them has opposed spins and no net moment, and the values are for another.", "This is the lowest state found from seven collinear starts. The list's distances and energies, per Cu, are from rougher runs with fewer k-points, on the structure relaxed from parallel spins. In the rougher runs, an opposed order at +0.1 meV per Cu has a gap in r²SCAN+rVV10 that is 0.08 eV wider than parallel spins'. The list leaves out further states, from +0.1 up."]}}